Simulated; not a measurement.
{"formula": "TiCoP", "space_group": "P2_1/m", "property": "band gap", "method": {"name": "HSE06, without phonons or spin–orbit coupling", "program": "dft", "known_error": "In our tests HSE06 closed several narrow gaps, of up to 0.3 eV, and an optical one of 0.75 eV. A zero can also be false where the real crystal has a lower symmetry."}, "notes": ["The remaining notes are on the crystal's structure and ground state.", "r²SCAN puts the magnetic metals Cr, Fe and Co too low in energy beside many of their compounds, so one that has been made can seem unstable, most of all where that element is among its competing phases."], "caution": "The crystal's structure or ground state is in some doubt; see the notes after the results.", "structure": {"cell": {"a": 5.966, "b": 3.541, "c": 10.234, "beta": 90.14}, "sites": [["Ti", "2e", 0.0211, 0.25, 0.2076], ["Ti", "2e", 0.5251, 0.25, 0.1199], ["Ti", "2e", 0.6532, 0.25, 0.4226], ["Co", "2e", 0.0091, 0.25, 0.5902], ["Co", "2e", 0.1408, 0.25, 0.9586], ["Co", "2e", 0.6396, 0.25, 0.7072], ["P", "2e", 0.2328, 0.25, 0.414], ["P", "2e", 0.2706, 0.25, 0.7494], ["P", "2e", 0.7654, 0.25, 0.9197]], "relaxed_in": "r²SCAN", "starting_structure": "a calculated one from the Alexandria database"}, "values": {"band_gap_eV": 0.0}, "ground_state": {"method": "r²SCAN", "program": "dft", "energy_above_hull_meV_per_atom": 25, "band_gap_eV": 0.0, "magnetic_order": "none"}, "notes_on_the_results": {"notes": ["The remaining notes are on the crystal's structure and ground state.", "The crystal lies 25 meV per atom above another structure of this formula, one from the Materials Project in space group Pnma."]}, "run_times": {"this_property": ["HSE06 single point with band energies (18 atoms, 72 k-points, bands at 8 k-points): 44 s on 16 vCPUs (AMD EPYC)."]}}